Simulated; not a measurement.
{"material": "amorphous BaO on InP", "family": "amorphous insulators on silicon, germanium and other cubic channels", "design": {"channel": "InP", "host": "Ba", "guest": null, "share": 0.1, "nitrogen": 0}, "what": "one periodic stack of amorphous BaO and InP(001), with two interfaces", "formula": "Ba61In48O73P40", "method": "A stack is periodic, with two abrupt interfaces on InP(001), and has no native oxide, interlayer, hydrogen or fixed charge. Both of the channel's faces end in In. The insulator has just enough extra anions to take the electrons of the faces' cut bonds. The insulator was melted and quenched between the faces by the learned potential PET-MAD, with every mass set to 25 u, under restraints that keep the channel whole, its back bonds free of anions, the anions apart and the film unpolarised. Then r²SCAN relaxed it for up to about eight steps at one k-point, with the channel's inner planes held, and lined up the two sides by the potentials at their atoms. The insulator's edges are medians over 6 cells of the glass alone, which PET-MAD quenched and r²SCAN relaxed. They are from PBE0 with 1/ε∞ of exact exchange, in one snapshot of PET-MAD's zero-point and 300 K vibrations. The channel's edges are HSE06's at r²SCAN's lattice, with the valence edge raised as spin–orbit coupling raises r²SCAN's. The code is our DFT code, but for the channel's lattice and spin–orbit shift and the glass's ε∞, which are VASP's.", "check_against_measurements": {"summary": "This method failed its check, against internal photoemission from one group on 12 channels and photoemission from seven groups on silicon. Between channels, a change in the insulator's conduction edge over the channel's valence edge was 0.68 eV off (root mean square), where 0.5 was allowed and predicting no change gives 0.70. A change of insulator was 0.69 eV off for electrons, against 0.64, and 0.87 for holes, against 0.92. Without silica, both were about twice as far off as predicting no change. Against internal photoemission, the conduction edges of insulators other than silica lay 0.5 eV too low on silicon, on average, and 0.5 eV too high on germanium. Barriers for holes were 0.7 eV too high on average, and Al₂O₃'s and HfO₂'s on silicon 0.9 to 2.3 eV too high. Nine of the alloy channels weren't compared, SiGe among them. The channel's gap, which the barrier for electrons subtracts, is unchecked, as are the density, the permittivity and the bonds.", "properties": {}}, "caveats": ["The potential feels no long-range field, and it sets where the ions near the interface end up, and so the interface's dipole. Melting eight pairs again in r²SCAN moved their mean barriers by up to 0.7 eV, and the standard errors leave that out.", "A stack has a gap if r²SCAN gives it over 0.3 eV at its one k-point. The others are averaged in, and the mean is unsound if they are the majority.", "By our own rule, a cell is partly crystallised if its cations' strongest Bragg peak is over half a perfect crystal's. Glassy ones have 0.15 to 0.4 of it, and some lie between.", "The hybrid's gaps of these glasses can miss those of real films by about 2 eV either way. Silica's is 9.9 eV against a measured 8.9 (Afanas'ev and Stesmans, 2000)."], "this_stack": {"electron_barrier_ev": 1.227, "hole_barrier_ev": 1.14, "r2scan_gap_at_one_k_point_ev": 1.779}, "mean_of_all_stacks": {"electron_barrier_ev": 1.563, "hole_barrier_ev": 0.804, "percent_with_a_gap": 100.0}, "partly_crystallised": false, "strongest_bragg_peak_of_the_cations": 0.339, "mean_atom_of_the_channel_faces": {"bonds_to_insulator_anions": 2.125, "bonds_to_insulator_cations": 0.0, "bonds_along_the_face": 0.0, "share_with_under_four_bonds": 0.0}, "largest_force_left_ev_angstrom": 0.11, "quench_ps": 13.8, "structure_from_learned_potential": {"lattice_angstrom": [[11.81, 0.0, 0.0], [0.0, 11.81, 0.0], [0.0, 0.0, 42.501]], "sites_fractional": [["In", 0.0395, 0.0459, 0.3536], ["In", 0.2698, 0.2646, 0.3454], ["In", 0.9886, 0.49, 0.3454], ["In", 0.2217, 0.7222, 0.3491], ["In", 0.5467, 0.0516, 0.3536], ["In", 0.7761, 0.261, 0.3418], ["In", 0.486, 0.4905, 0.3401], ["In", 0.7144, 0.7143, 0.3496], ["P", 0.1264, 0.3747, 0.3125], ["P", 0.3905, 0.124, 0.3151], ["P", 0.124, 0.8804, 0.3178], ["P", 0.3647, 0.6301, 0.3116], ["P", 0.6295, 0.3736, 0.3104], ["P", 0.893, 0.1193, 0.3134], ["P", 0.6239, 0.88, 0.3179], ["P", 0.869, 0.6294, 0.314], ["In", 0.0038, 0.2513, 0.277], ["In", 0.2541, 0.9988, 0.28], ["In", 0.0005, 0.7555, 0.2794], ["In", 0.2475, 0.4997, 0.2769], ["In", 0.5012, 0.249, 0.277], ["In", 0.7509, 0.9955, 0.2795], ["In", 0.5015, 0.7574, 0.2791], ["In", 0.752, 0.5036, 0.2771], ["P", 0.125, 0.125, 0.2431], ["P", 0.375, 0.375, 0.2431], ["P", 0.125, 0.625, 0.2431], ["P", 0.375, 0.875, 0.2431], ["P", 0.625, 0.125, 0.2431], ["P", 0.875, 0.375, 0.2431], ["P", 0.625, 0.625, 0.2431], ["P", 0.875, 0.875, 0.2431], ["In", 0.0, 0.0, 0.2084], ["In", 0.25, 0.25, 0.2084], ["In", 0.0, 0.5, 0.2084], ["In", 0.25, 0.75, 0.2084], ["In", 0.5, 0.0, 0.2084], ["In", 0.75, 0.25, 0.2084], ["In", 0.5, 0.5, 0.2084], ["In", 0.75, 0.75, 0.2084], ["P", 0.125, 0.375, 0.1737], ["P", 0.375, 0.125, 0.1737], ["P", 0.125, 0.875, 0.1737], ["P", 0.375, 0.625, 0.1737], ["P", 0.625, 0.375, 0.1737], ["P", 0.875, 0.125, 0.1737], ["P", 0.625, 0.875, 0.1737], ["P", 0.875, 0.625, 0.1737], ["In", 0.0, 0.25, 0.1389], ["In", 0.25, 0.0, 0.1389], ["In", 0.0, 0.75, 0.1389], ["In", 0.25, 0.5, 0.1389], ["In", 0.5, 0.25, 0.1389], ["In", 0.75, 0.0, 0.1389], ["In", 0.5, 0.75, 0.1389], ["In", 0.75, 0.5, 0.1389], ["P", 0.125, 0.125, 0.1042], ["P", 0.375, 0.375, 0.1042], ["P", 0.125, 0.625, 0.1042], ["P", 0.375, 0.875, 0.1042], ["P", 0.625, 0.125, 0.1042], ["P", 0.875, 0.375, 0.1042], ["P", 0.625, 0.625, 0.1042], ["P", 0.875, 0.875, 0.1042], ["In", 0.0003, 0.0003, 0.0709], ["In", 0.2531, 0.2481, 0.0688], ["In", 0.0041, 0.497, 0.0681], ["In", 0.2494, 0.7465, 0.0694], ["In", 0.5019, 0.997, 0.069], ["In", 0.7503, 0.251, 0.0696], ["In", 0.502, 0.4958, 0.0682], ["In", 0.7459, 0.7525, 0.0686], ["P", 0.1278, 0.3652, 0.0305], ["P", 0.3793, 0.1211, 0.0344], ["P", 0.1216, 0.8747, 0.0363], ["P", 0.3708, 0.6215, 0.0343], ["P", 0.6124, 0.3504, 0.0338], ["P", 0.884, 0.1287, 0.0355], ["P", 0.6162, 0.8705, 0.0312], ["P", 0.8746, 0.6271, 0.0334], ["In", 0.0279, 0.2031, 0.9961], ["In", 0.2552, 0.9913, 0.0024], ["In", 0.9739, 0.791, 0.0014], ["In", 0.287, 0.4691, 0.9993], ["In", 0.4943, 0.2183, 0.9903], ["In", 0.7485, 0.0119, 0.004], ["In", 0.4829, 0.7392, 0.9946], ["In", 0.7204, 0.5019, 0.0076], ["O", 0.4244, 0.1474, 0.9494], ["O", 0.4772, 0.9455, 0.8894], ["O", 0.6701, 0.8937, 0.4584], ["O", 0.9803, 0.2868, 0.9559], ["O", 0.8434, 0.0721, 0.5708], ["O", 0.9938, 0.9787, 0.3963], ["O", 0.4465, 0.3375, 0.6788], ["Ba", 0.9759, 0.7615, 0.3996], ["Ba", 0.5438, 0.7321, 0.6315], ["O", 0.5943, 0.3599, 0.9012], ["Ba", 0.7976, 0.9201, 0.695], ["O", 0.6154, 0.5594, 0.6684], ["Ba", 0.5216, 0.76, 0.4098], ["Ba", 0.2968, 0.7673, 0.7753], ["O", 0.7466, 0.7134, 0.6065], ["O", 0.7574, 0.7703, 0.3937], ["Ba", 0.2883, 0.5496, 0.6774], ["Ba", 0.3249, 0.656, 0.4857], ["Ba", 0.0091, 0.4984, 0.9685], ["Ba", 0.5142, 0.4341, 0.8457], ["Ba", 0.9836, 0.3415, 0.7003], ["Ba", 0.3445, 0.0283, 0.6029], ["Ba", 0.7588, 0.2928, 0.9411], ["Ba", 0.5764, 0.1529, 0.6804], ["O", 0.6206, 0.1511, 0.5061], ["Ba", 0.1817, 0.0292, 0.7515], ["Ba", 0.5706, 0.7656, 0.8834], ["Ba", 0.5565, 0.4622, 0.4843], ["O", 0.4227, 0.5959, 0.8797], ["O", 0.1311, 0.8162, 0.8861], ["O", 0.4103, 0.8571, 0.4878], ["Ba", 0.9317, 0.8336, 0.5986], ["O", 0.1994, 0.9446, 0.8114], ["O", 0.1013, 0.602, 0.3693], ["Ba", 0.0088, 0.7448, 0.5092], ["Ba", 0.0392, 0.0949, 0.4538], ["Ba", 0.9969, 0.6709, 0.7475], ["Ba", 0.555, 0.8325, 0.5308], ["Ba", 0.2452, 0.4635, 0.7658], ["O", 0.6376, 0.4047, 0.5678], ["O", 0.1447, 0.0916, 0.9762], ["O", 0.1955, 0.4967, 0.4574], ["Ba", 0.2787, 0.2219, 0.6971], ["O", 0.4996, 0.9879, 0.3968], ["O", 0.2244, 0.6384, 0.5409], ["Ba", 0.0737, 0.448, 0.6204], ["Ba", 0.05, 0.8231, 0.8309], ["O", 0.0708, 0.4952, 0.7294], ["Ba", 0.2564, 0.9783, 0.5078], ["O", 0.5953, 0.6011, 0.9889], ["O", 0.9273, 0.5325, 0.5158], ["O", 0.7913, 0.4841, 0.9625], ["O", 0.8627, 0.3897, 0.3678], ["Ba", 0.0213, 0.1156, 0.6396], ["Ba", 0.0943, 0.4334, 0.5343], ["Ba", 0.802, 0.2784, 0.4922], ["O", 0.0132, 0.3086, 0.5785], ["O", 0.3487, 0.8678, 0.9789], ["O", 0.8517, 0.8954, 0.9792], ["O", 0.6036, 0.1787, 0.6197], ["Ba", 0.5218, 0.9639, 0.9481], ["O", 0.0513, 0.2784, 0.4915], ["O", 0.5503, 0.6283, 0.521], ["Ba", 0.4099, 0.5291, 0.5584], ["Ba", 0.2649, 0.235, 0.8256], ["O", 0.3039, 0.7726, 0.662], ["Ba", 0.9517, 0.8855, 0.9205], ["O", 0.5135, 0.7396, 0.9443], ["O", 0.5994, 0.9171, 0.6705], ["Ba", 0.7633, 0.0036, 0.4114], ["Ba", 0.4868, 0.1577, 0.7687], ["O", 0.3743, 0.5581, 0.6182], ["Ba", 0.2885, 0.5341, 0.4066], ["O", 0.9526, 0.701, 0.4541], ["O", 0.3787, 0.3838, 0.3673], ["Ba", 0.2795, 0.9678, 0.8693], ["Ba", 0.7958, 0.2809, 0.5942], ["Ba", 0.2815, 0.9902, 0.4024], ["O", 0.3846, 0.9989, 0.7355], ["O", 0.2288, 0.5259, 0.9554], ["O", 0.172, 0.1474, 0.3706], ["O", 0.1535, 0.6694, 0.8074], ["O", 0.6566, 0.1282, 0.9761], ["O", 0.388, 0.3804, 0.5161], ["Ba", 0.5578, 0.4565, 0.7179], ["Ba", 0.517, 0.038, 0.4622], ["O", 0.4004, 0.3633, 0.9773], ["Ba", 0.8025, 0.9944, 0.5093], ["O", 0.2832, 0.2481, 0.7578], ["O", 0.0951, 0.0757, 0.6932], ["O", 0.2952, 0.7612, 0.3918], ["O", 0.1517, 0.8139, 0.7367], ["Ba", 0.7455, 0.7058, 0.9548], ["O", 0.0298, 0.9719, 0.5049], ["O", 0.1538, 0.3544, 0.6677], ["Ba", 0.8255, 0.6064, 0.656], ["O", 0.4708, 0.8697, 0.5865], ["O", 0.2807, 0.0849, 0.4555], ["O", 0.4711, 0.2276, 0.8291], ["O", 0.3073, 0.4382, 0.8256], ["O", 0.0217, 0.7251, 0.9582], ["O", 0.7745, 0.8009, 0.9034], ["Ba", 0.0554, 0.1146, 0.5551], ["O", 0.873, 0.9649, 0.644], ["O", 0.277, 0.1757, 0.8834], ["O", 0.7976, 0.7832, 0.5227], ["O", 0.3813, 0.5894, 0.7338], ["O", 0.8921, 0.3918, 0.6475], ["O", 0.8977, 0.7447, 0.7], ["O", 0.6149, 0.2457, 0.7306], ["Ba", 0.5378, 0.4136, 0.6294], ["Ba", 0.4369, 0.8311, 0.7037], ["Ba", 0.2391, 0.2421, 0.9382], ["Ba", 0.2606, 0.2985, 0.4752], ["Ba", 0.2282, 0.5761, 0.8599], ["Ba", 0.6842, 0.9873, 0.6087], ["O", 0.7477, 0.4352, 0.4535], ["O", 0.834, 0.1213, 0.4564], ["Ba", 0.4997, 0.1684, 0.8863], ["Ba", 0.7407, 0.7027, 0.4674], ["Ba", 0.9785, 0.4854, 0.4568], ["Ba", 0.7525, 0.5902, 0.5538], ["Ba", 0.4893, 0.5048, 0.9361], ["Ba", 0.2412, 0.7344, 0.6018], ["O", 0.5932, 0.5962, 0.3676], ["O", 0.4732, 0.5782, 0.4413], ["O", 0.1312, 0.974, 0.6066], ["Ba", 0.5046, 0.2282, 0.5481], ["Ba", 0.1038, 0.8436, 0.6769], ["O", 0.3129, 0.1066, 0.5514], ["Ba", 0.2402, 0.7338, 0.9397], ["O", 0.6695, 0.1661, 0.3713], ["O", 0.0507, 0.6783, 0.6248], ["Ba", 0.6749, 0.417, 0.4013]]}, "structure_after_r2scan": {"lattice_angstrom": [[11.81, 0.0, 0.0], [0.0, 11.81, 0.0], [0.0, 0.0, 42.501]], "sites_fractional": [["In", 0.0374, 0.0443, 0.3531], ["In", 0.2676, 0.2619, 0.3446], ["In", 0.9858, 0.4896, 0.3451], ["In", 0.2223, 0.7181, 0.349], ["In", 0.5432, 0.0491, 0.3532], ["In", 0.7724, 0.2616, 0.3438], ["In", 0.4864, 0.4921, 0.3399], ["In", 0.7115, 0.7191, 0.3522], ["P", 0.1245, 0.3744, 0.3122], ["P", 0.3891, 0.1228, 0.3143], ["P", 0.1239, 0.879, 0.3177], ["P", 0.3648, 0.6302, 0.3108], ["P", 0.6292, 0.3729, 0.3106], ["P", 0.8902, 0.1219, 0.3137], ["P", 0.6244, 0.8809, 0.318], ["P", 0.8654, 0.6318, 0.3147], ["In", 0.0025, 0.2505, 0.2771], ["In", 0.2529, 0.9974, 0.2801], ["In", 0.9994, 0.7543, 0.28], ["In", 0.2469, 0.4989, 0.277], ["In", 0.5012, 0.2491, 0.2772], ["In", 0.7515, 0.9961, 0.2799], ["In", 0.5027, 0.7579, 0.2794], ["In", 0.7521, 0.5039, 0.2777], ["P", 0.125, 0.125, 0.2431], ["P", 0.375, 0.375, 0.2431], ["P", 0.125, 0.625, 0.2431], ["P", 0.375, 0.875, 0.2431], ["P", 0.625, 0.125, 0.2431], ["P", 0.875, 0.375, 0.2431], ["P", 0.625, 0.625, 0.2431], ["P", 0.875, 0.875, 0.2431], ["In", 0.0, 0.0, 0.2084], ["In", 0.25, 0.25, 0.2084], ["In", 0.0, 0.5, 0.2084], ["In", 0.25, 0.75, 0.2084], ["In", 0.5, 0.0, 0.2084], ["In", 0.75, 0.25, 0.2084], ["In", 0.5, 0.5, 0.2084], ["In", 0.75, 0.75, 0.2084], ["P", 0.125, 0.375, 0.1737], ["P", 0.375, 0.125, 0.1737], ["P", 0.125, 0.875, 0.1737], ["P", 0.375, 0.625, 0.1737], ["P", 0.625, 0.375, 0.1737], ["P", 0.875, 0.125, 0.1737], ["P", 0.625, 0.875, 0.1737], ["P", 0.875, 0.625, 0.1737], ["In", 0.0, 0.25, 0.1389], ["In", 0.25, 0.0, 0.1389], ["In", 0.0, 0.75, 0.1389], ["In", 0.25, 0.5, 0.1389], ["In", 0.5, 0.25, 0.1389], ["In", 0.75, 0.0, 0.1389], ["In", 0.5, 0.75, 0.1389], ["In", 0.75, 0.5, 0.1389], ["P", 0.125, 0.125, 0.1042], ["P", 0.375, 0.375, 0.1042], ["P", 0.125, 0.625, 0.1042], ["P", 0.375, 0.875, 0.1042], ["P", 0.625, 0.125, 0.1042], ["P", 0.875, 0.375, 0.1042], ["P", 0.625, 0.625, 0.1042], ["P", 0.875, 0.875, 0.1042], ["In", 0.9992, 0.0014, 0.0706], ["In", 0.2517, 0.2495, 0.0684], ["In", 0.0025, 0.4986, 0.0679], ["In", 0.2479, 0.7481, 0.0694], ["In", 0.5009, 0.9983, 0.0687], ["In", 0.7496, 0.252, 0.0692], ["In", 0.5013, 0.4971, 0.068], ["In", 0.7449, 0.7537, 0.0682], ["P", 0.1264, 0.3683, 0.0306], ["P", 0.3795, 0.1244, 0.034], ["P", 0.1195, 0.8754, 0.036], ["P", 0.3716, 0.6258, 0.0345], ["P", 0.6113, 0.3527, 0.0335], ["P", 0.8844, 0.1311, 0.0352], ["P", 0.6159, 0.873, 0.0309], ["P", 0.8737, 0.6293, 0.033], ["In", 0.0264, 0.2081, 0.9951], ["In", 0.2521, 0.9946, 0.0026], ["In", 0.9715, 0.7938, 0.0002], ["In", 0.2848, 0.4754, 0.9995], ["In", 0.4942, 0.2251, 0.9898], ["In", 0.7484, 0.0154, 0.0035], ["In", 0.4814, 0.7433, 0.9941], ["In", 0.718, 0.5054, 0.0066], ["O", 0.4305, 0.1618, 0.9474], ["O", 0.4731, 0.9546, 0.8892], ["O", 0.6607, 0.9038, 0.4616], ["O", 0.9768, 0.2903, 0.9551], ["O", 0.8142, 0.1228, 0.556], ["O", 0.9921, 0.9801, 0.3961], ["O", 0.4363, 0.3661, 0.6735], ["Ba", 0.9873, 0.7586, 0.4], ["Ba", 0.5345, 0.7676, 0.6257], ["O", 0.591, 0.3695, 0.8997], ["Ba", 0.8019, 0.965, 0.687], ["O", 0.5885, 0.6066, 0.6711], ["Ba", 0.5026, 0.767, 0.419], ["Ba", 0.3039, 0.7688, 0.7681], ["O", 0.7443, 0.7366, 0.605], ["O", 0.7639, 0.7646, 0.3965], ["Ba", 0.3074, 0.5744, 0.6719], ["Ba", 0.3146, 0.6317, 0.4851], ["Ba", 0.0072, 0.5032, 0.9677], ["Ba", 0.4966, 0.4431, 0.8435], ["Ba", 0.9539, 0.3697, 0.7012], ["Ba", 0.3379, 0.0459, 0.5907], ["Ba", 0.7548, 0.2973, 0.9399], ["Ba", 0.5598, 0.1736, 0.6725], ["O", 0.5829, 0.224, 0.494], ["Ba", 0.189, 0.0388, 0.7499], ["Ba", 0.5625, 0.7714, 0.8835], ["Ba", 0.5544, 0.4561, 0.483], ["O", 0.4131, 0.6047, 0.8789], ["O", 0.1265, 0.8255, 0.8842], ["O", 0.4003, 0.8352, 0.4742], ["Ba", 0.9357, 0.8442, 0.5958], ["O", 0.1805, 0.9956, 0.8126], ["O", 0.1012, 0.5988, 0.3682], ["Ba", 0.0215, 0.7474, 0.509], ["Ba", 0.0418, 0.1144, 0.4499], ["Ba", 0.9842, 0.7029, 0.7469], ["Ba", 0.5512, 0.8418, 0.5174], ["Ba", 0.22, 0.4702, 0.764], ["O", 0.6252, 0.4333, 0.5669], ["O", 0.1461, 0.0985, 0.9759], ["O", 0.2028, 0.4756, 0.4579], ["Ba", 0.2621, 0.2552, 0.6937], ["O", 0.4942, 0.9903, 0.3964], ["O", 0.2143, 0.6592, 0.5386], ["Ba", 0.0506, 0.4804, 0.6238], ["Ba", 0.0484, 0.8514, 0.8275], ["O", 0.0191, 0.5056, 0.7386], ["Ba", 0.2572, 0.9629, 0.5033], ["O", 0.5924, 0.6037, 0.988], ["O", 0.9418, 0.5403, 0.5197], ["O", 0.7887, 0.487, 0.9617], ["O", 0.8605, 0.391, 0.3681], ["Ba", 0.0396, 0.1363, 0.6323], ["Ba", 0.1114, 0.445, 0.5395], ["Ba", 0.7944, 0.2807, 0.4926], ["O", 0.0239, 0.3148, 0.5843], ["O", 0.3454, 0.8724, 0.9785], ["O", 0.8488, 0.8974, 0.9783], ["O", 0.6083, 0.2029, 0.6132], ["Ba", 0.5166, 0.972, 0.9477], ["O", 0.0522, 0.2772, 0.4966], ["O", 0.5779, 0.6409, 0.5135], ["Ba", 0.4355, 0.5707, 0.557], ["Ba", 0.2553, 0.2395, 0.8235], ["O", 0.321, 0.7972, 0.6589], ["Ba", 0.9492, 0.8866, 0.9187], ["O", 0.5099, 0.7454, 0.9439], ["O", 0.6014, 0.9494, 0.6647], ["Ba", 0.764, 0.9988, 0.4106], ["Ba", 0.482, 0.1652, 0.7663], ["O", 0.3909, 0.5852, 0.6146], ["Ba", 0.2886, 0.5208, 0.4061], ["O", 0.9676, 0.6924, 0.454], ["O", 0.3774, 0.3817, 0.3651], ["Ba", 0.2746, 0.9798, 0.8688], ["Ba", 0.7932, 0.3073, 0.5911], ["Ba", 0.2761, 0.9839, 0.4019], ["O", 0.3926, 0.977, 0.7434], ["O", 0.2264, 0.5319, 0.9557], ["O", 0.1694, 0.1461, 0.3702], ["O", 0.1506, 0.6969, 0.8049], ["O", 0.6564, 0.1317, 0.9759], ["O", 0.3765, 0.4186, 0.5208], ["Ba", 0.5433, 0.4677, 0.717], ["Ba", 0.5141, 0.0667, 0.4565], ["O", 0.3979, 0.3698, 0.9776], ["Ba", 0.8138, 0.9925, 0.5041], ["O", 0.2782, 0.2541, 0.7547], ["O", 0.1133, 0.0885, 0.6864], ["O", 0.2855, 0.7576, 0.3926], ["O", 0.1501, 0.824, 0.7336], ["Ba", 0.7408, 0.7106, 0.9539], ["O", 0.0371, 0.9802, 0.4986], ["O", 0.135, 0.3984, 0.6721], ["Ba", 0.8019, 0.6453, 0.6582], ["O", 0.4469, 0.8768, 0.5747], ["O", 0.2844, 0.0853, 0.4544], ["O", 0.465, 0.2377, 0.8263], ["O", 0.2918, 0.4504, 0.8226], ["O", 0.0198, 0.729, 0.957], ["O", 0.7681, 0.8061, 0.9026], ["Ba", 0.0468, 0.1375, 0.5468], ["O", 0.8727, 0.005, 0.6336], ["O", 0.2781, 0.188, 0.8827], ["O", 0.8137, 0.7912, 0.5213], ["O", 0.3679, 0.5929, 0.7337], ["O", 0.8634, 0.434, 0.6477], ["O", 0.8929, 0.7877, 0.6978], ["O", 0.604, 0.2533, 0.7244], ["Ba", 0.5547, 0.4473, 0.6289], ["Ba", 0.4604, 0.8446, 0.7006], ["Ba", 0.241, 0.2521, 0.938], ["Ba", 0.2693, 0.2832, 0.4846], ["Ba", 0.2168, 0.5974, 0.856], ["Ba", 0.6917, 0.016, 0.5996], ["O", 0.7551, 0.4579, 0.4556], ["O", 0.8331, 0.1274, 0.4545], ["Ba", 0.4983, 0.1778, 0.884], ["Ba", 0.7543, 0.6991, 0.4654], ["Ba", 0.9865, 0.4765, 0.4616], ["Ba", 0.7594, 0.6101, 0.5517], ["Ba", 0.484, 0.5094, 0.9348], ["Ba", 0.2415, 0.7549, 0.5967], ["O", 0.5907, 0.6, 0.3669], ["O", 0.4774, 0.557, 0.4358], ["O", 0.1349, 0.9874, 0.596], ["Ba", 0.5033, 0.2571, 0.5474], ["Ba", 0.115, 0.8612, 0.6749], ["O", 0.3062, 0.1321, 0.5384], ["Ba", 0.2397, 0.739, 0.9385], ["O", 0.6692, 0.1576, 0.3713], ["O", 0.0543, 0.7065, 0.6243], ["Ba", 0.6724, 0.4419, 0.4035]]}, "definitions": "The barrier for holes is the channel's valence edge less the insulator's, and that for electrons is the insulator's conduction edge less the channel's. By our own rule, the glass's valence edge passes over one filled level for every 20 anions, which in oxides usually puts it 0.2 to 0.7 eV under the highest, and with nitrogen can put it further. Its conduction edge passes over up to as many empty levels that are spread over fewer than ten atoms.", "run_times": ["r²SCAN and HSE06 on the channel's crystal in our DFT code (8 atoms): 28 s on 16 vCPUs (AMD EPYC).", "melt, quench and vibrations of the glass with PET-MAD, 6 runs (88 atoms): 935 to 1,506 s each on 4 vCPUs (AMD EPYC).", "r²SCAN relaxation of the glass in our DFT code, 6 runs (88 atoms): 201 to 2,735 s each on 16 vCPUs (AMD EPYC, Intel Xeon).", "levels of the glass in our DFT code, once with HSE06 and twice with dielectric-dependent PBE0, 6 runs (88 atoms): 299 to 526 s each on 16 vCPUs (AMD EPYC, Intel Xeon).", "melt and quench of the insulator on the channel with PET-MAD, 10 runs (222 atoms): 488 to 3,494 s each on 16 vCPUs (AMD EPYC, Intel Xeon).", "r²SCAN relaxation of the stack in our DFT code, 10 runs (222 atoms): 439 to 850 s each on 16 vCPUs (AMD EPYC, Intel Xeon)."]}